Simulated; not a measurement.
{"material": "amorphous SiO₂/largely crystalline HfO₂ with an oxide layer of 75% Ga and 25% Ti", "family": "dipole layers between amorphous silica and largely crystalline hafnia", "design": {"dopant": "Ga", "codopant": "Ti", "share": 25}, "added_cations_1e14_per_cm2": {"Ga": 5.44, "Ti": 1.81}, "method": "Learned potentials made this structure. NEP89 quenched the two films, and PET-MAD relaxed them, and then, with every mass set to 25 u, melted the middle of the stack at 5000 K, held it at 3200 K for 4.5 ps, cooled it to 1400 K in 9 ps and then to 100 K, and relaxed it. r²SCAN at 500 eV (PAW, Γ point, dipole correction) then relaxed it for up to 12 steps, towards 0.12 eV/Å. Atoms tagged 0 stayed where the potentials put them, and those tagged 2 moved as one body. The undoped stacks' and crystalline oxides' values were calculated beforehand in the DFT code, with the same PAW files. A threshold shift is the vacuum step of a blank, which is the same stack with a layer of HfO₂, less this stack's.", "check_against_measurements": "This method missed its check: for six elements, differences between mean shifts were 0.32 V off, where 0.25 was allowed and predicting no change gives 0.44. That supports a large change's direction, and not its size. The other quantities are unchecked. No measured shift was compared for Ga. Measured with Ti alone, in other stacks: about +0.25 V for 1 nm of its oxide (Maeng et al., Applied Physics Letters 96, 082905, 2010).", "limits": "There is no silicon channel, gate metal or fixed charge, and the layer was put at the interface by hand. The potentials have no explicit long-range electrostatics. PET-MAD's energies favour large dipoles more than r²SCAN's do, so it probably exaggerates differences between layers. The slab's free faces can set its gap. The melt's height is fixed by an assumed volume for each oxide, which the added thickness mostly repeats.", "note": "This is one small glass. Its step scatters from glass to glass by 0.6 to 1.2 V, depending on the layer, so only the mean of many is a prediction. A state's shares are as the DFT code divides it among the atoms, and another division would give other shares.", "zero_of_the_shifts": "The blank only adds HfO₂ to HfO₂, which should shift nothing, yet its vacuum step lies 0.26 ± 0.05 V from that of the stack with no layer, for an unknown cause. So the zero of these shifts is unsure by about that much, and those from the blank were mostly more negative than the measured ones.", "threshold_shift_of_all_cells_V": {"mean": 0.077, "standard_error": 0.066, "cells": 128, "mean_from_the_stack_with_no_layer": 0.342}, "r2SCAN": {"vacuum_step_hafnia_less_silica_eV": -1.763, "slab_gap_eV": 3.604, "highest_filled_state_shares": {"O": 0.96, "Si": 0.0, "Hf": 0.04, "Ga": 0.0, "Ti": 0.0}, "lowest_empty_state_shares": {"O": 0.22, "Si": 0.0, "Hf": 0.06, "Ga": 0.01, "Ti": 0.72}, "threshold_shift_V": 0.083, "largest_force_left_eV_per_angstrom": 0.106, "dopants": {"Ga": {"effective_coordination_number": 3.86, "oxygen_bond_angstrom": 1.868, "share_of_its_oxygens_on_Si": 0.5, "share_of_its_oxygens_on_Hf": 0.56}, "Ti": {"effective_coordination_number": 4.45, "oxygen_bond_angstrom": 1.873, "share_of_its_oxygens_on_Si": 0.4, "share_of_its_oxygens_on_Hf": 0.7}}, "Si_O_Si_bridges": 40, "oxygens_on_one_Si": 16, "O_O_bonds": 0}, "structure_from_the_learned_potentials": {"cell_angstrom": [10.5, 10.5, 29.0], "elements": "O O Si O O Si O Si Si O O O Si O O O O O O O O O O Si O O O O O Si Si O Si Si O O O O Si O O O O Si Si O Si Si Si O O Si Si O Si O O O Si O O O Si O Si O O Si O O O Si O O Hf O O O Hf O Hf O O O O O O Hf O O Hf O O O O O Hf O Hf O Hf O Hf O Hf Hf O Hf Hf Hf O Hf O O Hf O O Hf O Hf O Hf O O O O O O O O Hf Hf O Hf O O O O Hf O Hf O O O O O O O O O O Ga O O Ga Ga Ti O O Ga O Ti Ga Ga O", "tags": "101110010000011110111100011001100101111000100010100000101101001000011010121221211211122112111121122211222212222121212122112212211112111222211212111111111111111111111", "positions_angstrom": [[6.733, 6.754, 11.159], [4.267, 9.809, 9.06], [4.662, 1.209, 11.437], [6.144, 7.899, 13.438], [8.385, 5.104, 12.906], [1.011, 0.326, 7.013], [6.202, 9.382, 7.14], [7.564, 8.71, 13.432], [4.406, 6.244, 7.482], [1.91, 1.123, 5.911], [3.037, 5.492, 7.872], [6.726, 3.792, 5.452], [10.164, 8.204, 6.9], [1.106, 6.367, 10.249], [8.751, 7.77, 14.057], [4.441, 10.236, 12.172], [8.203, 2.668, 11.911], [7.624, 4.59, 7.87], [2.396, 9.358, 10.788], [5.247, 5.388, 12.894], [4.58, 2.444, 12.457], [3.402, 1.248, 10.344], [8.337, 10.475, 8.13], [10.288, 6.881, 9.442], [7.386, 8.302, 9.179], [1.846, 3.93, 9.598], [7.858, 9.04, 11.849], [5.408, 3.419, 7.734], [9.9, 5.67, 8.436], [3.44, 8.927, 11.989], [5.581, 6.826, 12.294], [10.489, 1.35, 7.718], [3.357, 1.663, 6.438], [1.183, 4.816, 10.774], [8.288, 2.269, 6.798], [10.13, 4.32, 10.994], [2.002, 4.674, 12.153], [6.823, 2.586, 14.425], [7.782, 7.871, 10.681], [9.252, 4.658, 5.948], [2.946, 2.609, 7.719], [0.332, 9.541, 6.287], [4.303, 7.591, 11.631], [2.288, 4.052, 8.047], [7.985, 3.82, 6.48], [8.599, 2.178, 9.434], [7.38, 2.388, 10.531], [4.647, 9.438, 7.519], [2.862, 10.375, 9.594], [0.233, 6.815, 6.265], [1.908, 10.267, 8.237], [6.268, 4.406, 8.723], [8.918, 1.454, 8.037], [4.84, 5.424, 6.116], [9.255, 3.876, 12.278], [10.433, 8.205, 8.514], [2.603, 8.492, 13.313], [6.572, 3.766, 10.157], [7.622, 9.087, 7.794], [9.228, 7.181, 10.603], [4.16, 0.255, 6.666], [5.475, 5.844, 8.69], [1.014, 1.46, 15.64], [4.175, 7.852, 7.272], [10.364, 5.351, 6.904], [8.543, 8.26, 6.741], [1.026, 4.237, 7.046], [6.854, 5.648, 16.745], [3.859, 2.745, 17.342], [4.233, 2.712, 5.522], [6.199, 1.276, 10.744], [5.255, 3.833, 6.137], [5.731, 9.051, 17.63], [6.587, 0.744, 23.488], [4.251, 2.392, 19.327], [6.59, 4.244, 23.498], [1.336, 0.742, 23.488], [10.029, 1.151, 15.021], [2.632, 9.485, 23.119], [2.1, 0.324, 15.307], [6.795, 6.138, 19.484], [9.358, 2.492, 21.728], [5.575, 4.111, 19.934], [9.261, 2.651, 18.389], [2.558, 7.625, 19.445], [9.029, 7.744, 23.54], [6.636, 5.991, 21.536], [2.857, 4.253, 16.448], [5.628, 6.132, 17.7], [6.632, 9.494, 21.53], [1.725, 5.671, 19.306], [0.138, 0.708, 19.778], [3.09, 9.539, 17.911], [5.342, 7.729, 19.826], [6.636, 2.5, 21.534], [7.981, 0.685, 19.488], [9.508, 4.65, 17.732], [1.384, 5.988, 21.536], [2.634, 2.488, 23.122], [6.588, 7.745, 23.489], [9.381, 0.577, 17.957], [7.945, 7.837, 19.671], [7.884, 9.491, 23.114], [4.104, 9.487, 21.728], [10.47, 0.742, 22.014], [7.885, 2.49, 23.118], [3.695, 8.124, 15.905], [7.884, 5.991, 23.121], [2.633, 5.986, 23.123], [10.469, 7.741, 22.015], [3.778, 7.738, 23.546], [5.785, 2.478, 16.309], [3.782, 4.236, 23.548], [8.152, 4.635, 19.463], [5.218, 7.738, 22.018], [0.052, 8.077, 19.953], [4.107, 5.988, 21.735], [7.448, 2.739, 19.589], [1.336, 7.738, 23.491], [10.473, 4.241, 22.018], [0.21, 4.3, 19.917], [1.63, 9.607, 19.354], [9.029, 0.738, 23.539], [9.356, 9.492, 21.723], [1.102, 4.081, 17.595], [3.777, 0.733, 23.541], [1.387, 2.498, 21.535], [2.229, 5.558, 14.826], [8.094, 6.35, 17.616], [0.162, 9.372, 17.9], [4.071, 7.697, 18.045], [5.223, 4.24, 22.022], [2.758, 3.859, 19.577], [1.103, 2.54, 19.194], [1.717, 2.932, 15.173], [4.109, 2.491, 21.735], [1.382, 9.489, 21.532], [9.032, 4.239, 23.542], [5.218, 0.738, 22.016], [5.279, 0.614, 19.972], [6.706, 9.557, 19.388], [1.34, 4.241, 23.496], [0.749, 1.478, 17.271], [9.357, 5.991, 21.732], [6.08, 2.216, 18.291], [2.618, 1.153, 19.431], [7.165, 4.071, 16.886], [7.689, 1.146, 16.5], [0.067, 6.36, 18.168], [9.531, 5.151, 15.708], [7.455, 10.028, 14.444], [3.493, 10.061, 16.157], [3.036, 5.899, 17.624], [6.861, 6.093, 15.221], [5.394, 3.676, 13.51], [6.718, 9.979, 16.319], [9.511, 7.917, 18.491], [8.203, 9.374, 17.641], [10.24, 3.408, 13.449], [2.853, 7.253, 14.56], [4.62, 3.834, 15.232], [8.538, 5.99, 14.472], [8.243, 1.394, 14.7], [1.366, 4.147, 13.751], [5.102, 0.502, 15.929]]}, "structure_after_r2SCAN": {"cell_angstrom": [10.5, 10.5, 29.0], "elements": "O O Si O O Si O Si Si O O O Si O O O O O O O O O O Si O O O O O Si Si O Si Si O O O O Si O O O O Si Si O Si Si Si O O Si Si O Si O O O Si O O O Si O Si O O Si O O O Si O O Hf O O O Hf O Hf O O O O O O Hf O O Hf O O O O O Hf O Hf O Hf O Hf O Hf Hf O Hf Hf Hf O Hf O O Hf O O Hf O Hf O Hf O O O O O O O O Hf Hf O Hf O O O O Hf O Hf O O O O O O O O O O Ga O O Ga Ga Ti O O Ga O Ti Ga Ga O", "tags": "101110010000011110111100011001100101111000100010100000101101001000011010121221211211122112111121122211222212222121212122112212211112111222211212111111111111111111111", "positions_angstrom": [[6.69, 6.77, 11.144], [4.267, 9.809, 9.06], [4.614, 1.219, 11.397], [6.019, 7.945, 13.368], [8.31, 5.135, 12.797], [1.011, 0.326, 7.013], [6.202, 9.382, 7.14], [7.438, 8.751, 13.387], [4.406, 6.244, 7.482], [1.91, 1.123, 5.911], [3.037, 5.492, 7.872], [6.726, 3.792, 5.452], [10.164, 8.204, 6.9], [1.103, 6.368, 10.248], [8.599, 7.814, 14.051], [4.378, 10.25, 12.132], [8.169, 2.652, 11.898], [7.624, 4.59, 7.87], [2.329, 9.389, 10.742], [5.095, 5.44, 12.806], [4.489, 2.462, 12.396], [3.375, 1.268, 10.293], [8.337, 10.475, 8.13], [10.288, 6.881, 9.442], [7.386, 8.302, 9.179], [1.841, 3.923, 9.592], [7.806, 9.056, 11.821], [5.408, 3.419, 7.734], [9.9, 5.67, 8.436], [3.373, 8.95, 11.924], [5.485, 6.869, 12.215], [10.489, 1.35, 7.718], [3.357, 1.663, 6.438], [1.16, 4.81, 10.75], [8.288, 2.269, 6.798], [10.102, 4.315, 10.958], [1.965, 4.663, 12.137], [6.627, 2.672, 14.357], [7.768, 7.868, 10.674], [9.252, 4.658, 5.948], [2.946, 2.609, 7.719], [0.332, 9.541, 6.287], [4.232, 7.63, 11.516], [2.288, 4.052, 8.047], [7.985, 3.82, 6.48], [8.599, 2.178, 9.434], [7.356, 2.37, 10.514], [4.647, 9.438, 7.519], [2.854, 10.387, 9.57], [0.233, 6.815, 6.265], [1.908, 10.267, 8.237], [6.268, 4.406, 8.723], [8.918, 1.454, 8.037], [4.84, 5.424, 6.116], [9.191, 3.894, 12.223], [10.433, 8.205, 8.514], [2.514, 8.499, 13.224], [6.565, 3.76, 10.152], [7.622, 9.087, 7.794], [9.214, 7.178, 10.601], [4.16, 0.255, 6.666], [5.475, 5.844, 8.69], [0.793, 1.51, 15.589], [4.175, 7.852, 7.272], [10.364, 5.351, 6.904], [8.543, 8.26, 6.741], [1.026, 4.237, 7.046], [6.61, 5.712, 16.626], [3.617, 2.805, 17.241], [4.233, 2.712, 5.522], [6.165, 1.271, 10.728], [5.255, 3.833, 6.137], [5.461, 9.143, 17.54], [6.296, 0.843, 23.372], [3.984, 2.479, 19.22], [6.3, 4.342, 23.382], [1.045, 0.841, 23.373], [9.774, 1.217, 15.039], [2.341, 9.583, 23.004], [1.842, 0.354, 15.214], [6.517, 6.217, 19.366], [9.066, 2.591, 21.613], [5.298, 4.211, 19.818], [8.995, 2.731, 18.277], [2.271, 7.737, 19.349], [8.738, 7.843, 23.425], [6.344, 6.089, 21.42], [2.609, 4.329, 16.409], [5.373, 6.226, 17.554], [6.341, 9.593, 21.415], [1.448, 5.782, 19.21], [-0.139, 0.8, 19.677], [2.816, 9.63, 17.8], [5.061, 7.81, 19.72], [6.346, 2.599, 21.418], [7.721, 0.762, 19.366], [9.253, 4.729, 17.66], [1.093, 6.087, 21.42], [2.343, 2.587, 23.006], [6.297, 7.844, 23.374], [9.118, 0.669, 17.823], [7.658, 7.928, 19.554], [7.593, 9.589, 22.999], [3.813, 9.585, 21.613], [10.179, 0.841, 21.899], [7.594, 2.589, 23.003], [3.472, 8.188, 15.829], [7.594, 6.09, 23.006], [2.342, 6.085, 23.008], [10.178, 7.84, 21.9], [3.486, 7.837, 23.43], [5.545, 2.542, 16.219], [3.491, 4.335, 23.432], [7.883, 4.727, 19.386], [4.927, 7.837, 21.903], [-0.236, 8.176, 19.846], [3.816, 6.087, 21.62], [7.192, 2.823, 19.482], [1.045, 7.837, 23.376], [10.182, 4.34, 21.903], [-0.071, 4.399, 19.802], [1.351, 9.714, 19.236], [8.738, 0.837, 23.424], [9.065, 9.591, 21.607], [0.841, 4.16, 17.503], [3.486, 0.832, 23.426], [1.096, 2.597, 21.419], [2.033, 5.606, 14.776], [7.834, 6.426, 17.504], [-0.115, 9.454, 17.79], [3.793, 7.788, 17.958], [4.932, 4.339, 21.907], [2.491, 3.95, 19.456], [0.839, 2.626, 19.107], [1.531, 2.962, 15.145], [3.818, 2.59, 21.619], [1.092, 9.588, 21.416], [8.741, 4.338, 23.426], [4.927, 0.837, 21.9], [5.009, 0.697, 19.863], [6.429, 9.66, 19.285], [1.049, 4.34, 23.381], [0.538, 1.536, 17.218], [9.066, 6.09, 21.616], [5.82, 2.286, 18.199], [2.353, 1.24, 19.345], [6.919, 4.139, 16.831], [7.418, 1.22, 16.417], [-0.196, 6.452, 18.077], [9.324, 5.192, 15.641], [7.276, 10.082, 14.369], [3.262, 10.126, 16.049], [2.778, 5.991, 17.563], [6.676, 6.079, 15.082], [5.202, 3.744, 13.444], [6.47, 10.041, 16.224], [9.225, 8.007, 18.384], [7.934, 9.454, 17.508], [10.144, 3.43, 13.418], [2.694, 7.273, 14.482], [4.396, 3.906, 15.147], [8.376, 6.013, 14.378], [8.008, 1.447, 14.62], [1.262, 4.161, 13.701], [4.865, 0.563, 15.803]]}, "run_times": ["melt and quench of 2 cells with the learned potential PET-MAD, 64 runs (165 atoms): 2,139 to 5,651 s each on 4 vCPUs (AMD EPYC, Intel Xeon).", "r²SCAN relaxation, 128 runs (165 atoms): 107 to 778 s each on 16 vCPUs (AMD EPYC, Intel Xeon).", "HSE06 single point, 4 runs (165 atoms): 545 to 797 s each on 16 vCPUs (AMD EPYC)."]}